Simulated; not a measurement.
{"formula": "Ni2Ge", "space_group": "P2_1/m", "property": "band gap", "method": {"name": "HSE06, without phonons or spin–orbit coupling", "program": "dft", "known_error": "In our tests HSE06 closed several narrow gaps, of up to 0.3 eV, and an optical one of 0.75 eV. A zero can also be false where the real crystal has a lower symmetry."}, "caution": "The crystal's structure or ground state is in some doubt; see the notes after the results.", "values": {"band_gap_eV": 0.0}, "structure": {"cell": {"a": 3.558, "b": 3.453, "c": 5.884, "beta": 96.21}, "sites": [["Ni", "2e", 0.1812, 0.25, 0.1549], ["Ni", "2e", 0.7486, 0.25, 0.5035], ["Ge", "2e", 0.2978, 0.25, 0.7739]], "relaxed_in": "r²SCAN", "starting_structure": "a calculated one from the Alexandria database"}, "ground_state": {"method": "r²SCAN", "program": "dft", "energy_above_hull_meV_per_atom": 24, "band_gap_eV": 0.0, "magnetic_order": "none"}, "notes_on_the_results": {"notes": ["The remaining notes are on the crystal's structure and ground state.", "Another structure of this formula, one from the Materials Project in space group Pnma, lies 22 meV per atom below the crystal."]}, "run_times": {"this_property": ["HSE06 single point with band energies (6 atoms, 216 k-points, bands at 10 k-points): 18 s on 16 vCPUs (AMD EPYC)."]}}